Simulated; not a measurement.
{"formula": "CsCdAuS2", "space_group": "Cmme", "property": "an insulator's gap by self-consistent GW, the same whatever the starting functional", "method": {"name": "QSGW, starting from the crystal as relaxed in r²SCAN+rVV10", "program": "VASP 6.6.1; our DFT code", "as_run": ["QSGW, by VASP on top of our DFT code's G₀W₀, on the structure that r²SCAN+rVV10 relaxed in our DFT code, without spin–orbit coupling or phonons. Starting from HSE06, the levels and orbitals are iterated in both G and the screening."], "by_quantity": ["band gap, least direct gap: QSGW"], "in_general": "Quasiparticle self-consistent GW iterates the levels and orbitals until they reproduce themselves, so it doesn't depend on the starting functional. Its screening lacks the attraction between electrons and holes and is too weak, so its gaps were 0.55 eV wider than measured ones on average over 154 crystals (Großmann and colleagues, 2025). Spin–orbit coupling and phonons, which both narrow gaps, are left out. Our DFT code calculates the first step and VASP the further cycles. Our own scripts extrapolate the first step in plane waves and k-points, add the cycles' change, corrected for their coarse mesh, and interpolate onto denser bands."}, "notes": ["QSGW, by VASP on top of our DFT code's G₀W₀, on the structure that r²SCAN+rVV10 relaxed in our DFT code, without spin–orbit coupling or phonons. Starting from HSE06, the levels and orbitals are iterated in both G and the screening."], "values": {"band_gap_by_QSGW_in_eV": 4.23, "least_direct_gap_by_QSGW_in_eV": 4.56}, "structure": {"cell": {"a": 6.532, "b": 13.949, "c": 6.056}, "sites": [["Cs", "4g", 0, 0.25, 0.2713], ["Cd", "4a", 0.25, 0, 0], ["Au", "4d", 0, 0, 0.5], ["S", "8m", 0, 0.1103, 0.7869]], "relaxed_in": "r²SCAN+rVV10", "starting_structure": "a measured one from the Crystallography Open Database"}, "notes_on_the_results": {"notes": ["Band gap by QSGW: 4.23 eV, indirect, from the zone-boundary point k = (0, 0, 0.5) to a point near k = (0, 0, 0.11). The least direct gap is 4.56 eV, at a point near k = (0, 0, 0.13). Here k is in the reciprocal axes of the conventional cell.", "Between the two edge states HSE06 gives a gap of 3.10 eV, one step of GW from it gives 3.81 and QSGW gives 4.23.", "Spin–orbit coupling narrows r²SCAN's gap by 0.14 eV, which isn't included."], "on_the_method": {"caveats": ["The numerical error is about ±0.10 eV, its largest part from the first step's extrapolations."], "uncertainty_of_the_calculation": {"band gap": "0.1 eV"}}}, "run_times": {"this_calculation": ["Our DFT code, G₀W₀@HSE06 quasiparticle energies with their ground state (10 atoms, 8 k-points, 686 bands, 100 eV screening cutoff): 2.2 min on 4 vCPUs (Intel Xeon).", "Our DFT code, G₀W₀@HSE06 quasiparticle energies with their ground state (10 atoms, 24 k-points, 686 bands, 100 eV screening cutoff): 33 s on 16 vCPUs (AMD EPYC).", "Our DFT code, G₀W₀@r²SCAN quasiparticle energies with their ground state, 2 runs (10 atoms, 6 k-points): 27 s (686 bands, 100 eV screening cutoff) and 72 s (734 bands, 105 eV screening cutoff) on 4 vCPUs (Intel Xeon).", "Our DFT code, G₀W₀@r²SCAN quasiparticle energies with their ground state (10 atoms, 6 k-points, 1,388 bands, 165 eV screening cutoff): 26 s on 16 vCPUs (AMD EPYC).", "Our DFT code, G₀W₀@r²SCAN quasiparticle energies with their ground state (10 atoms, 6 k-points, 2,686 bands, 260 eV screening cutoff): 43 s on 60 vCPUs (AMD EPYC).", "Our DFT code, r²SCAN+rVV10 single point with band energies (10 atoms, 36 k-points, bands at 7 k-points): 12 s on 4 vCPUs (Intel Xeon).", "Our DFT code, r²SCAN single point, 2 runs (10 atoms): 12 s (36 k-points) and 30 s (144 k-points) on 4 vCPUs (Intel Xeon).", "Our DFT code, r²SCAN single point with band energies, 4 runs (10 atoms, 36 k-points): from 7 s (bands at 1 k-point) to 35 s (bands at 64 k-points) on 4 vCPUs (Intel Xeon), summing to 73 s.", "Our DFT code, r²SCAN+SOC single point with band energies (10 atoms, 36 k-points, with a search for the band edges over many further k-points): 11 s on 16 vCPUs (AMD EPYC)."]}}